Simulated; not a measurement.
{"formula": "Hf2V3Ni", "space_group": "R-3m", "property": "phonon-limited electrical resistivity", "method": {"name": "Harmonic phonons and their coupling to the electrons by linear response in PBEsol, with spin–orbit coupling, and then the Boltzmann equation, whose result our own script scales to the converged plasma energy", "program": "dft", "known_error": "In our tests on 16 heavy metals it gave 0.6 to 1.3 times the measured resistivities, and typically 0.85 times."}, "notes": ["Its metals are perfectly ordered here, and a real alloy of them may not be. The resistivity is the ordered model's. Scattering by disorder is left out, and can far outweigh the phonons', so the disordered alloy's may be many times higher.", "The mesh of phonons stands for a supercell 12 Å wide. The electrons' smearing of 0.4 eV, with which the phonons were calculated, can hide a weak charge-density wave. For the sums over the Fermi surface, the phonons and their coupling were interpolated onto a much denser mesh.", "The resistivity that is given without an axis is the inverse of the conductivity's mean over directions, the mean free path is a mean too, and the plasma energy a root mean square.", "In our tests on 19 superconductors, which were without spin–orbit coupling, λ in PBEsol missed the value inferred from experiment by a factor of 1.4 on average.", "It's in PBEsol since we don't run r²SCAN's linear response with spin–orbit coupling."], "caution": "Some of these results are doubtful; see the notes after them.", "values": {"resistivity_300K_microohm_cm": 66, "resistivity_by_axis_300K_microohm_cm": {"a": 56, "c": 110}, "resistivity_rise_300K_percent_per_K": 0.37, "resistivity_77K_microohm_cm": 9.4, "resistivity_of_8nm_wire_along_best_of_three_axes_300K_microohm_cm": 67, "current_weighted_mean_free_path_300K_nm": 2.3, "drude_lifetime_300K_fs": 7.7, "electronic_thermal_conductivity_by_wiedemann_franz_300K_W_per_m_K": 11, "plasma_energy_eV": 3.1, "plasma_energy_by_axis_eV": {"a": 3.4, "c": 2.4}, "root_mean_square_fermi_speed_1e6_m_per_s": 0.24, "states_of_both_spins_at_fermi_level_per_eV_per_atom": 0.94, "electron_phonon_coupling_lambda": 0.54, "transport_electron_phonon_coupling": 0.55, "phonon_energy_below_which_half_of_the_transport_coupling_lies_meV": 22, "phonon_energy_below_which_half_of_the_resistivity_at_77K_lies_meV": 14}, "structure": {"cell": {"a": 5.02, "c": 12.794}, "sites": [["Hf", "6c", 0, 0, 0.3738], ["V", "9d", 0.5, 0, 0.5], ["Ni", "3a", 0, 0, 0]], "relaxed_in": "r²SCAN", "starting_structure": "a calculated one from the Alexandria database"}, "ground_state": {"method": "r²SCAN", "program": "dft", "energy_above_hull_meV_per_atom": 1, "magnetic_order": "none"}, "notes_on_the_results": {"notes": ["The values aren't for the structure given, but for the one to which it relaxes again in PBEsol without spin–orbit coupling, where its volume is 2.3% smaller.", "In μΩ cm, the resistivity is 1207 times the transport coupling, λ_tr, over the square of the plasma energy in eV, times 0.95 for how fully 300 K excites the phonons, and times 1.00 for the rest: the current favours the states that scatter least, and the bands change within kT of the Fermi level. The rise with temperature and the value at 77 K are by Ziman's formula, which at 77 K lay 10 to 80% above the full Boltzmann equation in our tests.", "The mean free path is so short that a real crystal's resistivity would begin to saturate, below the value given. The wire is a square one along the best of three directions at right angles, whose walls scatter every electron diffusely. Wires in other directions may differ: in our two tests on cubic metals, they gave up to 7% more in NiAl, and about twice as much in ReO₃.", "The mean free path isn't scaled to the converged plasma energy, and its convergence with the mesh for the Fermi surface wasn't checked. With an eighth of the points on the mesh for the Fermi surface, the resistivity comes out within 1%, and the wire's differs by 1%. The full mesh's density of states is within 3% of the converged one. The phonons' own mesh wasn't refined. At q = (0, 0, 1.5) and q = (0.5, 0, 0.5) in the reciprocal axes of the cell that is given, where a distortion would double the primitive cell, the phonons are merely interpolated, so an instability there could be missed."]}, "run_times": {"this_property": ["PBEsol single point, 2 runs (6 atoms): 6 s (98 k-points) and 14 s (1,024 k-points) on 4 vCPUs (Intel Xeon).", "PBEsol relaxation (6 atoms, 432 k-points, 6 steps): 14 s on 4 vCPUs (Intel Xeon).", "PBEsol+SOC DFPT electron–phonon coupling with its ground state, Boltzmann resistivity and Eliashberg equations (6 atoms, 432 k-points, 16-point q-mesh, 8,192-point fine k- and q-mesh): 2.2 h on 60 vCPUs (Intel Xeon).", "Together these used 135 vCPU-hours."]}}